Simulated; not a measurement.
{"material": "amorphous Si₉₅Sr₅ oxide", "family": "silicate glasses and oxynitrides", "design": {"base": "Si", "second": "Sr", "second_percent": 5, "third": null, "third_percent": 0, "fourth": null, "fourth_percent": 0, "nitrogen": 0}, "nominal_atomic_percent": {"O": 66.1, "Si": 32.2, "Sr": 1.69}, "method": "One cell of this glass, which learned potentials quenched from the melt and DFT then relaxed. One cell's values scatter about the glass's. Springs kept the hot anions from pairing. So fast a quench leaves more disorder than a real glass has, and the composition may really crystallise or unmix. VASP then calculated the cells in r²SCAN+rVV10 at one k-point, without spin. A cell counts as relaxed if no force is over 0.15 eV/Å. A learned potential proposes how the ions follow a strain or a field, and directions in which it slides are pinned. That can leave one cell's modulus a fifth too high. The moduli are Voigt's averages, an upper bound. Neighbours are counted within 1.32 times the cation's usual distance to its three nearest anions, and their means are over the cations. The mean bond length averages each kind of bond's median. The formation energy is from the elements' crystals and molecules, whose runs had their own cutoff and k-meshes, with no correction. The electrons' responses are plain r²SCAN's. The spectrum is of independent electrons on a finer mesh, with the empty bands raised by HSE06's shift. Tauc's line is fitted where α is 30,000 to 200,000 per cm, and no gap is given where it ends well below the cells' lowest transitions. The index is at 633 nm, from ε∞ in a finite field, with that spectrum's dispersion.", "check_against_measurements": {"summary": "Against measurements on dense films and bulk glasses of oxides and oxynitrides, this method's mean error, and its root-mean-square error in a change, were: density 1% low and 5% (45 cases); Young's modulus 18% low and 21% (29 cases); index 1% high and 3% (34 cases); dielectric constant κ 3% low and 37% (76 cases); Tauc gap 13% low and 23% (31 cases, and 1 with no value). Over amorphous materials of all sorts, they were 1% high and 2% for 50 bond lengths, and 1% high and 13% for 53 coordination numbers. No formation energy or thermal conductivity was compared.", "properties": {"density": {"bar": "met", "least_change_taken_as_resolved": "12%"}, "Young's modulus": {"bar": "missed, with an error in a change of 21% (23% among films), against a bar of 11% and 64% for predicting no change", "least_change_taken_as_resolved": "26%"}, "refractive index": {"bar": "missed, with an error in a change of 4.1% among films, against a bar of 3.5% and 19% for predicting no change", "least_change_taken_as_resolved": "7%"}, "dielectric constant κ": {"bar": "missed, with an error in a change of 37% (45% among films), against a bar of 15% and 90% for predicting no change", "least_change_taken_as_resolved": "57%"}, "Tauc gap": {"bar": "missed, with an error in a change of 23%, against a bar of 9% and 39% for predicting no change", "least_change_taken_as_resolved": "26%"}, "mean bond length": {"bar": "missed, with an error in a change of 2.7% among films, against a bar of 2% and 22% for predicting no change", "least_change_taken_as_resolved": "4%"}, "mean coordination number": {"bar": "missed, with an error in a change of 13% (15% among films), against a bar of 10% and 69% for predicting no change", "least_change_taken_as_resolved": "17%"}}}, "atoms_in_the_cell": {"O": 66, "Si": 32, "Sr": 2}, "density_g_per_cm3": 2.49, "youngs_modulus_gpa": 77.062, "mean_coordination": 4.235, "mean_bond_length_angstrom": 1.729, "formation_energy_ev_per_atom": -2.981, "static_dielectric_constant": 4.674, "refractive_index": 1.505, "tauc_gap_ev": 7.195, "bulk_modulus_gpa": 48.113, "shear_modulus_gpa": 31.249, "electronic_dielectric_constant": 2.24, "hse06_gap_between_levels_at_gamma_ev": 5.118, "failures": [], "structure_from_the_learned_potential": {"cubic_cell_side_angstrom": 11.258, "positions_angstrom": {"O": [[8.314, 4.861, 3.714], [9.592, 2.997, 7.108], [3.693, 3.457, 1.122], [5.217, 4.569, 7.545], [7.077, 7.316, 7.776], [8.349, 5.049, 8.285], [0.557, 7.042, 1.758], [6.125, 0.754, 4.182], [3.062, 6.893, 2.233], [3.658, 4.779, 3.535], [8.105, 6.833, 10.252], [5.232, 5.544, 1.901], [5.79, 5.886, 4.362], [2.111, 11.143, 9.922], [9.372, 3.108, 9.75], [8.867, 10.803, 8.525], [1.897, 7.269, 6.579], [2.635, 4.244, 7.97], [11.134, 2.903, 0.485], [10.541, 0.85, 10.145], [3.653, 1.905, 10.311], [11.002, 0.708, 7.557], [0.825, 2.963, 6.594], [1.387, 4.686, 1.832], [5.985, 2.801, 0.012], [3.678, 7.186, 4.621], [1.261, 6.151, 4.15], [5.746, 3.073, 2.649], [1.348, 8.686, 4.464], [4.143, 0.39, 8.385], [4.547, 10.043, 3.654], [1.329, 11.227, 3.893], [1.271, 8.908, 11.198], [4.275, 11.185, 5.882], [0.041, 5.012, 7.839], [8.047, 6.573, 5.521], [5.372, 7.827, 2.802], [1.241, 2.211, 2.656], [2.531, 0.026, 1.551], [3.708, 6.545, 8.425], [7.068, 9.824, 3.139], [0.713, 2.921, 9.273], [0.057, 9.524, 2.251], [9.018, 5.724, 1.295], [6.889, 0.896, 1.657], [8.32, 9.139, 6.554], [5.329, 2.072, 6.661], [10.485, 5.79, 10.359], [1.156, 6.902, 9.068], [8.6, 0.363, 6.035], [10.394, 3.908, 2.756], [10.383, 10.196, 4.619], [2.514, 8.912, 8.723], [9.979, 8.082, 0.375], [10.531, 1.624, 5.059], [7.059, 4.047, 5.81], [7.199, 2.81, 8.152], [0.011, 9.814, 9.08], [9.779, 7.124, 8.23], [3.521, 1.295, 3.684], [4.586, 10.579, 10.79], [4.311, 4.444, 10.003], [8.116, 3.242, 1.53], [6.18, 8.503, 5.317], [8.707, 0.628, 3.433], [6.475, 10.963, 7.392]], "Si": [[9.573, 0.325, 4.743], [8.901, 4.424, 2.253], [5.083, 0.525, 7.137], [9.379, 6.615, 0.004], [4.405, 3.133, 10.971], [1.13, 3.772, 7.983], [2.144, 7.358, 4.961], [6.17, 3.384, 7.007], [4.54, 4.15, 2.331], [4.508, 6.384, 3.261], [0.163, 8.433, 1.066], [3.715, 0.312, 9.957], [2.18, 0.867, 2.81], [7.184, 0.19, 3.082], [10.985, 6.243, 8.884], [0.497, 9.874, 3.786], [10.41, 11.151, 8.847], [4.569, 0.279, 4.342], [1.493, 9.687, 9.749], [7.351, 7.886, 6.248], [10.779, 1.974, 6.611], [8.016, 10.617, 7.153], [1.684, 6.121, 2.49], [3.997, 4.95, 8.517], [6.667, 2.493, 1.447], [8.25, 6.621, 8.647], [0.474, 3.376, 1.905], [2.381, 7.42, 8.128], [7.164, 5.331, 4.801], [10.771, 2.445, 10.266], [5.808, 8.982, 3.794], [8.641, 3.471, 8.37]], "Sr": [[10.531, 4.914, 5.191], [3.756, 9.28, 1.253]]}}, "structure_relaxed_by_dft": {"cubic_cell_side_angstrom": 11.241, "positions_angstrom": {"O": [[8.301, 4.848, 3.711], [9.579, 2.986, 7.103], [3.686, 3.432, 1.129], [5.216, 4.564, 7.539], [7.051, 7.308, 7.766], [8.349, 5.049, 8.249], [0.56, 7.037, 1.752], [6.134, 0.744, 4.173], [3.065, 6.878, 2.23], [3.648, 4.76, 3.534], [8.078, 6.808, 10.241], [5.23, 5.519, 1.899], [5.777, 5.872, 4.358], [2.093, 11.142, 9.911], [9.354, 3.11, 9.744], [8.839, 10.793, 8.508], [1.893, 7.253, 6.576], [2.633, 4.25, 7.971], [11.1, 2.899, 0.5], [10.523, 0.844, 10.135], [3.653, 1.913, 10.274], [10.987, 0.698, 7.544], [0.83, 2.96, 6.593], [1.386, 4.68, 1.818], [5.979, 2.805, 0.01], [3.675, 7.182, 4.614], [1.259, 6.142, 4.142], [5.743, 3.053, 2.65], [1.344, 8.672, 4.464], [4.116, 0.381, 8.36], [4.55, 10.03, 3.625], [1.355, 11.211, 3.895], [1.268, 8.901, 11.185], [4.256, 11.163, 5.854], [0.039, 5.014, 7.826], [8.035, 6.557, 5.515], [5.366, 7.807, 2.788], [1.24, 2.203, 2.657], [2.526, 0.021, 1.536], [3.713, 6.552, 8.425], [7.075, 9.799, 3.134], [0.71, 2.929, 9.275], [0.058, 9.517, 2.257], [9.011, 5.713, 1.304], [6.872, 0.88, 1.639], [8.31, 9.122, 6.537], [5.311, 2.065, 6.645], [10.47, 5.786, 10.351], [1.161, 6.895, 9.063], [8.573, 0.367, 6.012], [10.384, 3.906, 2.77], [10.375, 10.188, 4.625], [2.509, 8.914, 8.71], [9.954, 8.078, 0.38], [10.518, 1.63, 5.046], [7.051, 4.026, 5.8], [7.18, 2.806, 8.153], [11.24, 9.788, 9.069], [9.761, 7.13, 8.223], [3.539, 1.305, 3.649], [4.578, 10.561, 10.76], [4.308, 4.453, 10.0], [8.114, 3.224, 1.532], [6.164, 8.491, 5.306], [8.707, 0.631, 3.409], [6.449, 10.937, 7.362]], "Si": [[9.56, 0.336, 4.733], [8.894, 4.413, 2.257], [5.06, 0.517, 7.116], [9.355, 6.607, 0.009], [4.399, 3.134, 10.952], [1.13, 3.774, 7.98], [2.141, 7.345, 4.958], [6.159, 3.37, 6.999], [4.533, 4.127, 2.338], [4.503, 6.368, 3.257], [0.156, 8.428, 1.068], [3.699, 0.316, 9.936], [2.187, 0.868, 2.799], [7.188, 0.182, 3.064], [10.966, 6.244, 8.875], [0.503, 9.869, 3.789], [10.384, 11.129, 8.834], [4.571, 0.282, 4.32], [1.483, 9.683, 9.737], [7.334, 7.872, 6.239], [10.769, 1.968, 6.601], [7.994, 10.601, 7.135], [1.681, 6.112, 2.484], [3.998, 4.955, 8.51], [6.663, 2.482, 1.44], [8.231, 6.616, 8.634], [0.474, 3.37, 1.911], [2.382, 7.419, 8.121], [7.15, 5.314, 4.797], [10.749, 2.439, 10.261], [5.805, 8.962, 3.779], [8.625, 3.469, 8.36]], "Sr": [[10.511, 4.928, 5.21], [3.759, 9.259, 1.235]]}}, "run_times": ["melt and quench on the learned potential PET-MAD-S 1.6 (with VASP's single points, to correct its pressure), 6 runs (100 to 101 atoms): 6,493 to 7,587 s each on 4 vCPUs (AMD EPYC).", "r²SCAN+rVV10 relaxation in VASP, 6 runs (100 to 101 atoms): 298 to 774 s each on 16 vCPUs (AMD EPYC, Intel Xeon).", "r²SCAN response to a field in VASP, 4 runs (100 to 101 atoms): 816 to 1,301 s each on 16 vCPUs (AMD EPYC, Intel Xeon).", "r²SCAN response to a field in VASP (again, by damped steps, as the Born charges had missed their sum rule), 4 runs (100 to 101 atoms): 1,382 to 2,436 s each on 16 vCPUs (AMD EPYC, Intel Xeon).", "r²SCAN+rVV10 force constants in VASP, 4 runs (100 to 101 atoms): 527 to 655 s each on 16 vCPUs (AMD EPYC, Intel Xeon).", "r²SCAN+rVV10 elastic constants in VASP, 6 runs (100 to 101 atoms): 516 to 1,176 s each on 16 vCPUs (AMD EPYC, Intel Xeon).", "HSE06 levels in VASP, 4 runs (100 to 101 atoms): 149 to 200 s each on 16 vCPUs (AMD EPYC).", "r²SCAN optical spectrum in VASP, 4 runs (100 to 101 atoms): 349 to 766 s each on 16 vCPUs (AMD EPYC, Intel Xeon)."]}